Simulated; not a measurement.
{"step": "CCO* → C2* + O*", "face": "Ru(0001)", "about": "Part of a network of reactions for the thermal atomic layer deposition of Ru on itself. The slab was cut from the crystal at rev-vdW-DF2's lattice (a = 2.711, c = 4.276 Å), and is 6.4 Å thick, with its lowest 50% of atoms held. In rev-vdW-DF2's tests of this slab with Cl, CO and an adatom, a finer k-mesh than the energies' moved an energy of adsorption by up to 0.01 eV (0.5%), a wider cell (where the site was the same) by 0.01 eV (0.6%), and more held layers by 0.07 eV (3.3%), where the percentages are of those energies' mean size.", "method": "Plane-wave PAW DFT in our DFT code. rev-vdW-DF2 made the structures and vibrations, from starts that learned potentials proposed, and r²SCAN+rVV10, optB88-vdW and RPBE are single points on those structures. optB88-vdW is close kin to rev-vdW-DF2, so their agreement shows little, and RPBE has no dispersion, so it binds large fragments too weakly. A star marks what is adsorbed. Each fragment is alone in its cell on a clean face, where a film that grows is crowded and rough. Energies are electronic, with no zero-point energy unless they say so. The slab is Ru64, with its lowest 32 atoms held, in a cell of 1.02 nm² by 22.5 Å, with a dipole correction. Its k-mesh is 2×2 shifted for structures and 3×3 shifted for energies, which are extrapolated from a Gaussian smearing of 0.2 eV. Each energy had a search for lower electronic states. rev-vdW-DF2's also tested for a magnet, and the other methods have spin only where it found one. Wavenumbers are with the slab held still, so by the reduced mass the stretch of a bond to one of its atoms is too low, by up to about half where that atom is much the lighter. Reactants and products are each at their lowest found, and apart, from runs that aren't among those timed here. Atoms count as bonded within 1.22 times the sum of their covalent radii plus 0.1 Å, and hollows of different stacking aren't told apart.", "search": "The learned potential PET-MAD began 18 scans and 40 guesses with the bonds half made, and refined the lowest, which it also tried at 24 other places. Another learned potential climbed from 32 copies of the lowest tops. DFT tried 2 of the lowest paths, and a lower one may exist. Moves between sites and conformers are taken to be faster than the step. One calculator jumped between all these structures, which is the likely cause of any warning on its trajectory's energy.", "known_errors": ["Against 15 barriers of small molecules on Ru, Rh, Ir and NiAl, derived from measurements (three are those of functionals that match molecular beams, one of them RPBE), the mean absolute error was 0.41 eV (46% of the mean size) in rev-vdW-DF2, 0.50 (55%) in r²SCAN+rVV10, 0.35 (39%) in optB88-vdW and 0.16 (18%) in RPBE. On average rev-vdW-DF2 put the 7 from the gas 0.56 eV (77%) too low, the 5 splittings on the surface 0.29 eV (31%) too low and the 3 recombinations 0.28 eV (22%) too high. In rev-vdW-DF2, 29 differences between them of over 0.2 eV (0.87 on average) were 58% off, and 86% had the right sign. So rev-vdW-DF2 missed our pass mark (0.2 eV and 25%, with differences under 50% off and 85% right in sign). RPBE met it. Trends between faces are barely tested. No measured case had a halogen, a precursor or a large ligand, or was on Mo or a silicide.", "No measured case had B, Si, P, a bare cluster or a C–C scission, and the error in an energy of formation grows with each atom.", "A random 162 steps were searched again on PET-MAD alone, about three times as hard and from another seed. In rev-vdW-DF2 its top was over 0.1 eV lower (about 14% of a typical barrier) in 24, and that much higher in 11. Only 10 of the lower ones were converged saddles that lead to the products, and those were at most 0.5 eV lower.", "As a test of the program alone, VASP made r²SCAN+rVV10 single points on the same structures for 1099 steps of smaller fragments without spin. Its barriers differed from our DFT code's by a mean 0.004 eV (0.6% of their mean size), and by at most 0.03."], "outcome": "The top is a saddle that was converged on DFT's forces, with a negative curvature along its mode. DFT relaxations from its two sides gave the structures before and after it. Those could stop at 0.05 eV/Å, so either may be a shelf and no true minimum.", "top_above_the_reactants_eV": {"rev-vdW-DF2": 1.95, "r²SCAN+rVV10": 1.96, "optB88-vdW": 2.05, "RPBE": 2.32, "range": "0.37 eV, 18% of their mean size (0.10 eV without RPBE)"}, "reaction_energy_eV": {"rev-vdW-DF2": -0.15, "r²SCAN+rVV10": -0.38, "optB88-vdW": -0.06, "RPBE": 0.3, "range": "0.68 eV, 306% of their mean size (0.32 eV without RPBE)", "signs": "differ, but only by RPBE's"}, "rates": {"about": "By transition-state theory, at kT/h over the highest in free energy of the top and the two sides, with no tunnelling, diffusion or count of equivalent paths. Where two fragments meet, a constant is per site, and is to be multiplied by both coverages. The adsorbate's atoms vibrate harmonically on a rigid slab, with imaginary modes and those under 50 cm⁻¹ raised to that, which understates the entropy of what is loosely bound.", "°C": [200, 300, 400], "forward": {"rev-vdW-DF2_zero_point_change_to_the_top_eV": -0.09, "rev-vdW-DF2_prefactor_over_the_top_at_300_°C_per_s": "5.0e+11", "log10_rate_constant_per_s": {"rev-vdW-DF2": [-8.1, -4.7, -2.2], "r²SCAN+rVV10": [-8.2, -4.7, -2.3], "optB88-vdW": [-9.1, -5.5, -2.9], "RPBE": [-12.1, -7.9, -5.0], "range": [4.0, 3.2, 2.8], "range_without_RPBE": [1.0, 0.8, 0.7]}}, "backward": {"rev-vdW-DF2_zero_point_change_to_the_top_eV": -0.03, "rev-vdW-DF2_prefactor_over_the_top_at_300_°C_per_s": "1.0e+13", "log10_rate_constant_per_s": {"rev-vdW-DF2": [-9.1, -5.2, -2.5], "r²SCAN+rVV10": [-11.6, -7.3, -4.2], "optB88-vdW": [-9.2, -5.3, -2.5], "RPBE": [-8.3, -4.5, -1.9], "range": [3.3, 2.8, 2.3], "range_without_RPBE": [2.5, 2.1, 1.7]}}}, "in_rev-vdW-DF2": {"apart": {"CCO*": "C to 3 Ru", "C2*": "C to 3 Ru (×2)", "O*": "O to 3 Ru"}, "along_the_path": {"before": {"eV_against_the_top_on_the_structures_mesh": -1.99, "parting_C2–O3_Å": 1.17, "bonded": "C to 3 Ru"}, "top": {"eV_against_the_top_on_the_structures_mesh": 0.0, "parting_C2–O3_Å": 1.78, "bonded": "C to 3 Ru (×2); O to 2 Ru"}, "after": {"eV_against_the_top_on_the_structures_mesh": -1.49, "parting_C2–O3_Å": 2.97, "bonded": "C to 3 Ru (×2); O to 3 Ru"}}, "at_the_top": {"bonds_to_the_slab_Å": {"C1–Ru(s)": [2.05, 2.08, 2.11], "C2–Ru(s)": [2.07, 2.1, 2.42], "O3–Ru(s)": [2.02, 2.11]}, "own_bonds_Å": {"C1–C2": 1.42, "C2–O3": 1.78}, "bader_charge_e": -1.38, "bader_charges_e": {"C1": -0.49, "C2": -0.16, "O3": -0.73}, "work_function_eV": {"clean": 5.3, "with_it": 5.56}, "d_band_centre_of_the_bonded_atoms_when_clean_eV": -1.46, "largest_move_of_a_slab_atom_Å": 0.18, "wavenumbers_cm-1": "506i 219 277 390 453 484 514 547 1086", "structure_Å": "C1 0.00 0.00 1.29; C2 1.04 0.94 1.48; O3 0.35 2.58 1.63; Ru(s) 1.29 -0.99 0.04; Ru(s) -0.25 1.61 -0.04; Ru(s) -1.50 -0.86 0.13; Ru(s) 2.51 1.39 0.09; Ru(s) 1.18 3.78 0.11"}}, "run_times": ["a search for a fragment's poses with the learned potential PET-MAD (67 atoms): 90 s on 16 vCPUs (AMD EPYC).", "a search for a step's saddles with the learned potential PET-MAD (67 atoms): 483 s on 16 vCPUs (AMD EPYC).", "rev-vdW-DF2 search for a saddle and its ends in our DFT code, with the learned potential PET-MAD choosing the steps (67 atoms): 537 s on 16 vCPUs (AMD EPYC).", "rev-vdW-DF2 relaxation of a slab in our DFT code (64 atoms): 29 s on 16 vCPUs (AMD EPYC).", "rev-vdW-DF2 single point on a slab in our DFT code, with a search for lower electronic states, 3 runs (64 to 67 atoms): 16 to 310 s each on 16 vCPUs (AMD EPYC).", "r²SCAN+rVV10 single point on a slab in our DFT code, with a search for lower electronic states, 2 runs (64 to 67 atoms): 119 to 130 s each on 16 vCPUs (AMD EPYC).", "optB88-vdW single point on a slab in our DFT code, with a search for lower electronic states, 2 runs (64 to 67 atoms): 32 to 44 s each on 16 vCPUs (AMD EPYC).", "RPBE single point on a slab in our DFT code, with a search for lower electronic states, 2 runs (64 to 67 atoms): 24 to 31 s each on 16 vCPUs (AMD EPYC).", "searches for saddles and their ends with a learned potential, and not DFT (67 atoms): 14 s on one shared H100.", "rev-vdW-DF2 force constants of an adsorbate by finite differences in our DFT code (67 atoms): 204 s on 16 vCPUs (AMD EPYC)."]}